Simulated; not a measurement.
{"formula": "PrCr4Al8", "space_group": "I4/mmm", "property": "orbital make-up of the electronic states", "method": {"name": "r²SCAN, with Löwdin's projections of the states", "program": "our DFT code", "known_error": "In our tests on 61 crystals, our DFT code and VASP agreed within 0.05 eV on a centre and 1 point on a share nine times in ten, but another choice of orbitals often changes a share by 10 to 60% of itself, and typically moves a centre by 0.1 eV, or by 0.3 for an early metal's d and 0.7 for a metal's p."}, "notes": ["Our DFT code projects the states on free atoms' orbitals, made orthogonal by Löwdin's method, and our own script averages over energy, so counts and shares are approximate.", "A shell's centre is the mean energy of the middle 80% of its filled states, over all its element's atoms, and its marks are the means around their 10% and 90% points. Its count includes its share of the bonds, so a formally empty shell has one too.", "Energies are from the Fermi level, and states are counted down to −17 eV. A shell may have gaps between its marks, so its centre is a mean and needn't be a level. Weight in a distant band can pull a mark far out, and the centre too.", "Densities of states are of both spins, and are converged to about 5%, except beside narrow peaks and in dips. Those at the Fermi level are averaged over about 0.1 eV, so beside a steep edge they take in its tail.", "The rest of the states lies in shells that aren't named, such as most elements' outer s, or in no orbital, as between the atoms. Most metals' empty p shells aren't projected on, so their neighbours' counts and shares take in part of that weight.", "The d shell of Pr is wide enough to take in part of the neighbours' states, so its weight in the filled states and at the Fermi level can be too high.", "The remaining notes are on the crystal's structure and ground state.", "Pr is calculated as trivalent, with its 4f electrons held in the core, so their moment and levels are left out. Its PAW file is pslibrary's, regenerated with an added f projector that was set by agreement with VASP.", "r²SCAN puts the magnetic metals Cr, Fe and Co too low in energy beside many of their compounds, so one that has been made can seem unstable, most of all where that element is among its competing phases.", "r²SCAN can give a metal moments that are too large, or that the real one lacks, and can choose the wrong order."], "values": {"filled_shells": {"Pr 5d": {"electrons_per_atom": 2.5, "centre_eV": -2.48, "lower_mark_eV": -5.8, "upper_mark_eV": -0.6}, "Cr 3d": {"electrons_per_atom": 5.1, "centre_eV": -2.44, "lower_mark_eV": -4.2, "upper_mark_eV": -1.1}, "Al 3p": {"electrons_per_atom": 2.2, "centre_eV": -3.56, "lower_mark_eV": -7.5, "upper_mark_eV": -1.0}}, "states_at_the_fermi_level_per_eV_per_atom": 0.27, "mean_states_per_eV_per_atom_in_ranges_from_the_fermi_level": {"−1.5 to 0 eV": 0.41, "−0.3 to 0 eV": 0.26, "0 to 0.3 eV": 0.32, "0 to 1.5 eV": 0.66}, "shares_at_the_fermi_level_percent": {"Cr 3d": 44, "Al 3p": 31, "Pr 5d": 12, "the rest": 14}, "states_at_the_fermi_level_per_eV_per_atom_of_its_element": {"Pr 5d": 0.41, "Cr 3d": 0.38, "Al 3p": 0.14}}, "structure": {"cell": {"a": 9.113, "c": 5.219}, "sites": [["Pr", "2a", 0, 0, 0], ["Cr", "8f", 0.25, 0.25, 0.25], ["Al", "8i", 0.3509, 0, 0], ["Al", "8j", 0.2717, 0.5, 0]], "relaxed_in": "r²SCAN", "starting_structure": "a calculated one from the Materials Project"}, "ground_state": {"method": "r²SCAN", "program": "our DFT code", "energy_above_hull_meV_per_atom": 7, "magnetic_order_without_4f_moments": "antiferromagnetic"}, "notes_on_the_results": {"notes": ["Within 1.5 eV of the Fermi level the density of states, per eV and atom and averaged over about 0.1 eV, is highest (1.03) at the upper end of that range. Within 1.5 eV of the Fermi level it is lowest (0.24) at −0.25 eV."]}, "run_times": {"this_property": ["Our DFT code, r²SCAN single point with density of states (26 atoms, 112 k-points, 832-point k-mesh for the density of states, spin-polarised): 57 s on 16 vCPUs (AMD EPYC)."]}}